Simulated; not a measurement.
{"formula": "Mg2TeSe", "space_group": "I-42d", "property": "point defect", "of": {"defect": "Al on Mg's site"}, "method": {"name": "HSE06 supercell at one k-point, with the atoms held where r²SCAN+rVV10 left them after a search in PBEsol, and corrected for its size", "program": "VASP 6.6.1, with our DFT code for the band gap and the permittivities, and pydefect 0.10.1 for the correction", "known_error": "Twenty donors' levels were 0.13 eV from measured ones on average, but the eight deeper than 0.1 eV were 0.3 off and the worst 1.2."}, "notes": ["Charges from +1 to −1 were calculated, in a supercell of 48 atoms whose images lie 11.6 Å apart. There, at one mean-value k-point, away from Γ, VASP relaxed ten defect structures with PBEsol, and then, with r²SCAN+rVV10, the best at each charge that the defect held. A relaxation stops, often at its first step in the second functional, once it is predicted to gain under 4 meV more in the first or 8 meV in the second, and that gain is counted. One that runs out of steps may have up to 50 meV left. The size correction (after Kumagai and Oba) uses a static permittivity of 7.0 to 7.1 by axis.", "Only the nearest neighbours are listed, so longer bonds may be left out.", "The remaining notes are on the crystal's structure and ground state.", "The gap in r²SCAN+rVV10 is typically 20 to 30% too narrow, by our tests.", "With spin–orbit coupling a gap in r²SCAN+rVV10 is usually too narrow, so it needn't be nearer the real one than the gap without."], "caution": "Some of these results are doubtful; see the notes after them.", "values": {"host_band_gap_eV": 3.27, "stable_charges": null, "transition_levels": [{"charges": "+1/-1", "above_valence_band_eV": null, "below_conduction_band_eV": null}]}, "structure": {"cell": {"a": 6.189, "c": 12.314}, "sites": [["Mg", "8d", 0.2773, 0.25, 0.125], ["Te", "4a", 0, 0, 0], ["Se", "4b", 0, 0, 0.5]], "relaxed_in": "r²SCAN+rVV10", "starting_structure": "a calculated one from the Alexandria database"}, "ground_state": {"method": "r²SCAN+rVV10", "program": "our DFT code", "energy_above_hull_meV_per_atom": 22, "magnetic_order": "none"}, "notes_on_the_results": {"notes": ["VASP then ran HSE06 on four of the defect's structures and on the perfect cell, with the atoms held. Those are the states that were stable in r²SCAN or might become so, and the hybrid hasn't tested any other charge. The valence-band top is the perfect cell's highest level, moved by r²SCAN's step from its k-point to the true top, and the gap of 3.3 eV is HSE06's by our DFT code. These values leave out spin–orbit coupling, which narrows the ground state's gap by 0.17 eV.", "As the Fermi level rises through the gap, the defect's charge seems to go from +1 to −1. (+1/−1) isn't settled: at a charge of 0, the study in r²SCAN, with self-interaction taken out, traps its electron, and the hybrid binds it less than that study does, and by under 0.6 eV if at all, on a structure from that study. Whatever that state's energy, the charges +1 and −1 cross 2.99 eV above the valence-band top and 0.28 eV below the conduction-band bottom, so the donor level is at least that deep. The charge of −1 may not be stable at all, since the state at a charge of 0 may lie lower.", "Counting from the valence-band top, the study from r²SCAN+rVV10's energies, in the same gap, has (+1/0) at 2.68 eV. That study's energy at a charge of 0 isn't plain r²SCAN's, whose self-interaction tends to spread a carrier. The trapped electron's energy is taken from its orbital, as calculated in the same structure without that carrier. Not all of that study's levels are settled.", "At a charge of +1, it has 2 Se at 2.44 Å and 2 Te at 2.63 Å, where Mg had 2 Se at 2.58 Å and 2 Te at 2.78 Å. At a charge of −1, it has 2 Se at 2.56 to 2.63 Å, 1 Te at 2.76 Å and 1 Mg at 2.85 Å, where Mg had 2 Se at 2.58 Å and 2 Te at 2.78 Å (of which 1 Te is now 4.08 Å away), and lies 1.5 Å off the site.", "With self-interaction taken out, the study in r²SCAN traps an electron 0.59 eV from the conduction-band bottom, at a charge of 0. Methods can differ by half an eV or more on such a carrier, even on one structure.", "These further numbers aren't settled. A state at a charge of 0 isn't counted, since a carrier is bound less than in r²SCAN with its self-interaction taken out. If it is counted, then by HSE06's own states, at +1, 0 and −1, the metastable (+1/0) lies 0.15 eV below the conduction-band bottom.", "No starting structure put a second electron into the first one's distortion, so a state with two may lie lower than any here, which would deepen its level or add one.", "HSE06 often makes so wide a gap too narrow, by a few tenths of an eV or, in the widest, by over 2 eV, so levels may lie further from one edge or both than is given, and one just inside the true gap may be missed.", "The remaining notes are on the crystal's structure and ground state.", "An estimate puts this formula's other structure higher. It rests on a stored DFT result in our DFT code's r²SCAN, shifted by a fit to the scale of our DFT code's r²SCAN+rVV10. Only the shift depends on a structure that a learned potential relaxed."]}, "run_times": {"this_property": ["Our DFT code, r²SCAN single point, 2 runs (8 atoms): 7 s (36 k-points) and 9 s (144 k-points) on 4 vCPUs (AMD EPYC).", "Our DFT code, r²SCAN single point with band energies, 3 runs (8 atoms): from 10 s (36 k-points, bands at 9 k-points) to 12 s (36 k-points, bands at 49 k-points) on 4 vCPUs (AMD EPYC), summing to 33 s.", "Our DFT code, HSE06 single point with band energies (8 atoms, 3×3×3 k-mesh, bands at 2 k-points): 22 s on 16 vCPUs (AMD EPYC).", "Our DFT code, r²SCAN DFPT Γ-point phonons, permittivity and Born charges with their ground state (8 atoms, 36 k-points, further k-points of its own for the field's response): 87 s on 4 vCPUs (AMD EPYC).", "pydefect, finite-size charge corrections, 17 runs: 2 to 4 s each on 4 vCPUs (AMD EPYC), summing to 48 s.", "Its runs, timed or not, include those on the perfect crystal, and the semilocal search for the defect's structures."]}}